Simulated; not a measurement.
{"formula": "SrY2RhO6", "space_group": "P2_1/c", "property": "band gap and magnetic moments under pressure", "method": {"name": "r²SCAN, from cells of slightly less and more volume with the shape and atoms relaxed, at 0 K", "program": "dft", "known_error": "In our tests of r²SCAN on nine mostly stiff crystals without moments, the gap's dE/d ln V was on average 1.0 eV from the measured one and its dE/dP 7 meV per GPa, though a soft crystal's error per GPa can be many times that, and those tests say nothing of a magnet's slopes."}, "notes": ["The remaining notes are on the crystal's structure and ground state.", "r²SCAN can choose the wrong magnetic order, or give one to a crystal that really has none."], "caution": "Some of these results are doubtful; see the notes after them.", "structure": {"cell": {"a": 5.482, "b": 5.976, "c": 9.948, "beta": 123.19}, "sites": [["Y", "4e", 0.2126, 0.0372, 0.7198], ["Sr", "2a", 0, 0, 0], ["Rh", "2d", 0.5, 0, 0.5], ["O", "4e", 0.1644, 0.1539, 0.4762], ["O", "4e", 0.2247, 0.7378, 0.3828], ["O", "4e", 0.4273, 0.124, 0.2866]], "relaxed_in": "r²SCAN", "starting_structure": "a guess, made by putting other elements into a known structure and scaling its cell"}, "values": {"gap_slope_with_pressure_meV_per_GPa": -4.9, "gap_slope_with_log_volume_eV": 0.55, "least_direct_gap_slope_with_log_volume_eV": 0.38, "log_moment_slope_with_log_volume": 0.17, "hydrostatic_bulk_modulus_GPa": 113}, "ground_state": {"method": "r²SCAN", "program": "dft", "energy_above_hull_meV_per_atom": 139, "band_gap_eV": 0.37, "magnetic_order": "antiferromagnetic"}, "notes_on_the_results": {"notes": ["With 1% less and more volume (steps of 0.01 in ln V), and the shape and atoms relaxed, in the same magnetic order, the pressure changes by +1.17 and −1.10 GPa, which is a bulk modulus of 113 GPa. Each 1% of volume changes a by 0.21%, b by 0.16% and c by 0.54%, and the angles too.", "The r²SCAN gap changes by −6 meV when squeezed and by +5 meV when stretched, so dE/d ln V is 0.55 eV and dE/dP is −4.9 meV per GPa.", "The least direct gap changes by −4 meV when squeezed and by +4 meV when stretched, so its dE/d ln V is 0.38 eV and its dE/dP is −3.3 meV per GPa.", "The integral of the spin density's size, which is 0.11 μB per atom, changes by −0.18% when squeezed and by +0.16% when stretched, so d ln m/d ln V is 0.17.", "A slope of under 1 eV in the volume is within the method's error, so even its sign is unsure.", "The remaining notes are on the crystal's structure and ground state.", "The crystal's relaxation moved far from the starting structure.", "Without a U, the gap in r²SCAN of a compound with moments on an open d shell can be several times too narrow.", "The ground state leaves out spin–orbit coupling, which is strong on Rh, and can change or remove the moments, and with them the order and any gap."]}, "run_times": {"this_property": ["r²SCAN relaxation in a fixed cell, 9 runs (40 atoms, 80 k-points, spin-polarised): from 50 s (1 step) to 1.8 min (4 steps) on 16 vCPUs (AMD EPYC), summing to 13 min.", "r²SCAN single point with band energies, 3 runs (40 atoms, 80 k-points, bands at 36 k-points, spin-polarised): 52 to 94 s each on 16 vCPUs (AMD EPYC), summing to 3.5 min.", "Together these used 4.3 vCPU-hours."]}}